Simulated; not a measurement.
{"title": "A matched pair for the selective deposition of HfO₂: Hf(NMe₂)₄, with SiMe₂(NMe₂)₂ as the inhibitor, on W(110) and on SiOCH", "precursor": "Hf(NMe₂)₄ [tetrakis(dimethylamido)hafnium]", "inhibitor": "SiMe₂(NMe₂)₂ [bis(dimethylamino)dimethylsilane]", "co-reactant": "H₂O [water]", "series": ["Selective deposition: Hf(NMe₂)₄ [tetrakis(dimethylamido)hafnium], after each inhibitor, on two surfaces. The first is bare W(110), and the second is methylated amorphous SiO₂ (a model of SiOCH), with 2.8 Si–CH₃ and 1.4 OH per nm²", "Selective deposition: Hf(NMe₂)₄ [tetrakis(dimethylamido)hafnium], after SiMe₂(NMe₂)₂ [bis(dimethylamino)dimethylsilane], on two surfaces. The first is bare W(110), and the second is each member in turn"], "method": "Plane-wave PAW DFT, on periodic slabs. Learned potentials quenched any glass and proposed the poses and paths, and r²SCAN+rVV10 refined the lowest, so it gives the structures, bond lengths and charges. The other functionals' energies are single points on those structures, with hybrids only where the slab has a gap. A lower pose or path may exist, and only a few sorts of first reaction were searched. On a layer those were up to three sorts at what is left of the surface, and one attack on the inhibitor.", "known_errors": "Such calculations failed our test of whether they predict a measured selectivity. A kinetic rule, which we fixed beforehand, turned their energies into a call of growth on one surface, on the other, or with no selectivity. It was right for 22 of 50 published cases (44%), where always saying “no selectivity” is right for 25. Of the 25 selective cases it got 6 and had 3 backwards, and it called 9 of the other 25 selective. Where all the functionals agreed it was right for 19 of 38. On 24 further cases it got 11, as does that same guess. This tests the slabs, the energies and that rule together, and says nothing of any one energy's accuracy. The simpler comparisons of rates that are given here weren't tested themselves, and neither they nor the methods' agreement should be read as a forecast of whether or where a film grows. Each surface is one small, ideal patch, which is taken to stay as it is. A rate is that of the most reactive site that was found, however scarce, so a face with few such sites can seem as reactive as one with many. Steps, grain boundaries, dirt, later reactions, the precursor's decomposition in the gas and the growth of nuclei are left out, so a ratio of first steps' rates isn't a film's selectivity. This method's transition states missed our check against measurements: r²SCAN+rVV10 put 18 of 19, mostly of small molecules on silicon and metals, lower against the gas than experiments do, and was off by 0.38 eV on average (76% of their mean size, or 3.7 decades in a rate at 250 °C), and rev-vdW-DF2 by 0.30 eV (59%). A second check judged r²SCAN+rVV10's mean errors by pass marks that we fixed beforehand. Its measurements are mostly of small molecules, and its desorptions mostly of weakly bound ones, near 200 K. The 55 free-energy barriers to desorption from metals were 22% off, mostly too high, which passes, but is no better than guessing one value for all (rev-vdW-DF2 was 30% off, mostly too low, and misses). Without Au and Ag r²SCAN+rVV10's error is 32%, which would miss. The 31 on bare oxides and graphite were 18% off, which passes (rev-vdW-DF2 was 29% off, and misses). The 20 prefactors of desorption were 1.5 decades off, mostly too high, which only just passes, but is no better than guessing one value for all. The 16 free-energy barriers to a first reaction on metals were 26% off, mostly too low, which misses (rev-vdW-DF2 was 26% off, mostly too low, and misses). The 14 free-energy barriers to a layer's decomposition on metals were 51% off, mostly too high, which misses, and is no better than guessing one value for all (rev-vdW-DF2 was 50% off, and misses). The worst was four times too high, in a perfect layer that left its fragments no free site, and 3 more layers gave no value. The 10 chances that a precursor reacts at a collision were 4.2 decades off, too high in 8, which misses, and is no better than guessing one value for all (rev-vdW-DF2 was 4.0 decades off, too high in 8, and misses). About half of those references are our estimates from the dose that saturates a face, whereas the calculation is for its best site. The 12 chances that H₂ or CH₄ reacts at a collision with a metal were 1.6 decades off, too high in 12, which passes (rev-vdW-DF2 was 1.0 decades off, too high in 10, and passes). The 43 full layers' densities were 27% off, which misses. On metals the outcome was right for 42 of 43 molecules that react on heating, and 18 of 27 that leave whole, which misses. Another 5 of its slowest cases hadn't ended. No rate was checked for a precursor of Mo, Ru or Hf, on a native oxide, or for any precursor on a layer. The SiOCH slab may not be in its lowest form. ", "definitions": "Energies are electronic ones, in eV, with no zero-point term. A binding energy, a top and a reaction energy count from the surface and the molecule apart, and are negative where they lie lower. A reaction's top is its highest saddle, or what stands in for one, and its products may lie higher still. Its barrier is that top above the whole molecule's bound state, as it's given. No barrier was searched between that state and the gas or a path's start, so the desorption barrier is taken as the binding's size. A reaction's values are those of the site where its path was followed, and its product may lie lower at another. A table of the fastest reaction's rates takes each method's own fastest at each temperature. But on a layer each reaction's way in from the gas was followed too, and gives the top where it's the harder step. A layer's loss counts from the intact layer, with any co-reactant apart. It's that of one of the better-held molecules, so a weaker one may go sooner, and the last ones later. A method that has no value for it is given r²SCAN+rVV10's in the fates. Those and the uptakes are a freshly dosed layer's, before any co-reactant. A star marks what is bound to the surface, and ·H a molecule or ligand that has taken up a hydrogen.", "rates": {"about": "Rates are by transition-state theory, from each named method's energies on r²SCAN+rVV10's structures, with a value for each temperature. The spread is the range of the methods' logarithms. rev-vdW-DF2 and optB88-vdW are close kin, so their agreement shows little. Gases are ideal, with their translation, rigid rotation, symmetry number and spin. Calculated vibrations are r²SCAN+rVV10's harmonic ones, of the whole molecule and of the surface's light atoms that it engages. A small imaginary one counts as real, and any under 50 cm⁻¹ is raised to that. Estimated vibrations come from a rule of ours, which turns a gas's rigid motions into soft vibrations and is fitted to calculated ones, so their prefactors are only typical ones. On 919 calculated states, most of them outside that fit, it misses the free energy's thermal part by 12% on average (about 13-fold in a rate at 280 °C), and by far more with bulky ligands, so it's shifted to match a like calculated state where there is one. For a bulky precursor that is bonded or reacting on an insulator's layer, that shift instead comes from fits of ours to how tightly its structure is held, made on about 4,000 calculated states. With each face left out in turn, they miss those states' thermal part by 5% on average (about threefold in a rate at 250 °C). They're less sure in the most crowded states, and at a top that is no saddle. On a conductor's layer the same fits are used, and are less sure, since they were made on insulators. They're corrected there by half of their mean miss on the clean face, for that precursor or else for others. Every site is taken to cover 0.2 nm², to match the calculated one, to ignore its neighbours and to trap each molecule that strikes it while it's empty. Desorption follows from that by detailed balance. “At once” marks a constant over kT/h, about 10¹³ s⁻¹, where this theory fails and no spread is given. A reaction's rate is how fast an unreacted site is converted for good, if that were its only reaction. A product can fall back until its by-product leaves, or until a further step uses it up, which is assumed to take a second. Only the time that a site spends unreacted is counted, so a rate can exceed that step's. A reaction with no barrier, whose product lies below the bound molecule, is taken straight from the gas, with no wait as that molecule, so its rate is an upper limit. A layer's group that leaves as a molecule counts as lost only once it's in the gas. An H atom that splits off an arriving molecule on a metal is assumed not to return. The rate includes the wait for a molecule, so it can't exceed the collisions, and methods that all reach that limit may still differ on the barrier. Tunnelling, other conformers and a weakly bound molecule's free gliding are left out, so the spread isn't the whole error. These are single steps on an ideal face, and not rates of growth.", "celsius": [150, 250, 350], "pressures_Pa": {"precursor": 10, "inhibitor": 100, "co-reactant": 100}}, "surfaces": {"W(110)": {"is": "bare W(110)", "work_function_eV": {"r²SCAN+rVV10": 4.99}}, "SiOCH": {"is": "methylated amorphous SiO₂ (a model of SiOCH), with 2.8 Si–CH₃ and 1.4 OH per nm²", "note": "This is one patch of 1.5 nm² of one glass, whose sites differ from each other and from other patches'. It has strained small rings, and hollows about 5 Å deep. Its methyls are all on top, where a real low-k film also has them inside, and often pores.", "slab's_band_edges_from_the_vacuum_eV": {"r²SCAN+rVV10": {"highest_filled": -7.73, "lowest_empty": -1.43}, "HSE06-D3(BJ)": {"highest_filled": -8.57, "lowest_empty": -1.24}}}}, "precursor_on_the_clean_surfaces": {"W(110)": {"cell": "1.13 nm², 64 atoms before the gas, 3×3 k-points and 510 eV", "whole_molecule": {"held_by": "3 bonds between its Hf and the face's W and 3 bonds between its N and the face's W", "shortest_distances_Å": {"its Hf to the face's W": 2.97, "its N to the face's W": 2.3}, "its_most_stretched_bond": "Hf–N, by 7%", "bader_charge_of_the_bound_molecule_e": -0.37, "binding_energy_eV": {"r²SCAN+rVV10": -4.02, "rev-vdW-DF2": -3.41, "optB88-vdW": -3.36, "spread": "0.66 eV (16%)"}, "vibrations": "calculated", "desorption": {"log10_prefactor_per_second_at_250_C": 23.8, "log10_rate_constant_per_second": {"r²SCAN+rVV10": [-23.7, -14.6, -8.5], "rev-vdW-DF2": [-16.6, -8.8, -3.6], "optB88-vdW": [-15.9, -8.3, -3.2], "spread": [7.8, 6.3, 5.3]}}}, "fastest_reaction_by_r²SCAN+rVV10_at_250_C": {"equation": "Hf(NMe₂)₄ → C₈H₂₃HfN₄* + H*, by C–H scission", "sort": "scission of one of its C–H bonds", "lengths_at_its_top_Å": {"C–H, parting": 1.48}, "bader_charge_of_the_gas's_atoms_at_its_end_e": -1.24, "reaction_energy_eV": {"r²SCAN+rVV10": -4.89, "rev-vdW-DF2": -4.13, "optB88-vdW": -3.96, "spread": "0.93 eV (19%)"}, "vibrations": "calculated", "log10_prefactor_per_second_at_250_C": 13.2}, "other_reactions": [{"equation": "Hf(NMe₂)₄ → Hf(NMe₂)₃* + NMe₂*", "doubts": ["Some of these results are doubtful; see the notes after them."], "r²SCAN+rVV10": {"reaction_energy_eV": -4.24}, "notes_on_the_results": {"doubts": ["At 250 °C its product mostly falls back.", "One of its bonds parts where no saddle was located, so its saddle is that of another stage."]}}]}, "SiOCH": {"cell": "1.45 nm², 109 atoms before the gas, 1×1 k-points and 540 eV", "whole_molecule": {"held_by": "1 bond between its Hf and the face's O and 1 bond between its N and the face's Si", "shortest_distances_Å": {"its Hf to the face's O": 2.18, "its N to the face's Si": 1.95}, "its_most_stretched_bond": "Hf–N, by 14%", "bader_charge_of_the_bound_molecule_e": 0.03, "binding_energy_eV": {"r²SCAN+rVV10": -1.24, "rev-vdW-DF2": -1.01, "optB88-vdW": -1.37, "HSE06-D3(BJ)": -1.23, "ωB97M-V": -1.37, "spread": "0.36 eV (29%)"}, "vibrations": "calculated", "desorption": {"log10_prefactor_per_second_at_250_C": 22.2, "log10_rate_constant_per_second": {"r²SCAN+rVV10": [9.4, 11.9, "at once"], "rev-vdW-DF2": [12.1, "at once", "at once"], "optB88-vdW": [7.8, 10.5, 12.4], "HSE06-D3(BJ)": [9.4, 11.9, "at once"], "ωB97M-V": [7.8, 10.6, 12.5], "spread": [4.3, null, null]}}}, "fastest_reaction_by_r²SCAN+rVV10_at_250_C": {"equation": "O–H* + Hf(NMe₂)₄ → O–Hf(NMe₂)₃* + HNMe₂", "doubts": ["Some of these results are doubtful; see the notes after them."], "sort": "exchange of its NMe₂ with the face's O–H", "reaction_energy_with_the_by_product_in_the_gas_eV": {"r²SCAN+rVV10": -1.59, "rev-vdW-DF2": -1.5, "optB88-vdW": -1.76, "HSE06-D3(BJ)": -1.75, "ωB97M-V": -1.67, "spread": "0.26 eV (16%)"}, "desorption_barrier_of_the_by_product_eV": {"r²SCAN+rVV10": 0.82, "rev-vdW-DF2": 0.71, "optB88-vdW": 0.85, "HSE06-D3(BJ)": 0.75, "ωB97M-V": 0.87, "spread": "0.16 eV (20%)"}, "vibrations": "calculated", "notes_on_the_results": {"doubts": ["No barrier was found on the path to its product, so its rate is an upper limit."]}}}}, "inhibitor_on_the_clean_surfaces": {"W(110)": {"cell": "1.13 nm², 64 atoms before the gas, 3×3 k-points and 510 eV", "whole_molecule": {"held_by": "2 bonds between its N and the face's W", "shortest_distances_Å": {"its N to the face's W": 2.38}, "its_most_stretched_bond": "Si–N, by 5%", "bader_charge_of_the_bound_molecule_e": -0.11, "binding_energy_eV": {"r²SCAN+rVV10": -1.95, "rev-vdW-DF2": -1.6, "optB88-vdW": -1.61, "spread": "0.35 eV (18%)"}, "vibrations": "calculated", "desorption": {"log10_prefactor_per_second_at_250_C": 20.9, "log10_rate_constant_per_second": {"r²SCAN+rVV10": [-1.4, 2.9, 5.7], "rev-vdW-DF2": [2.7, 6.2, 8.5], "optB88-vdW": [2.5, 6.1, 8.4], "spread": [4.1, 3.3, 2.8]}}}, "fastest_reaction_by_r²SCAN+rVV10_at_250_C": {"equation": "SiMe₂(NMe₂)₂ → C₆H₁₇N₂Si* + H*, by C–H scission", "sort": "scission of one of its C–H bonds", "lengths_at_its_top_Å": {"C–H, parting": 1.41}, "bader_charge_of_the_gas's_atoms_at_its_end_e": -0.96, "vibrations": "calculated and estimated", "log10_prefactor_per_second_at_250_C": 12.4}, "other_reactions": [{"equation": "SiMe₂(NMe₂)₂ → SiMe₂(NMe₂)* + NMe₂*", "doubts": ["Some of these results are doubtful; see the notes after them."], "notes_on_the_results": {"doubts": ["On its path the molecule comes near its periodic image, so the values include that contact.", "Its reaction energy is that of a lower form of the product, to which no way was calculated."]}}]}, "SiOCH": {"cell": "1.45 nm², 109 atoms before the gas, 1×1 k-points and 540 eV", "whole_molecule": {"held_by": "1 hydrogen bond between its N and the face's H", "shortest_distances_Å": {"its N to the face's H": 1.6}, "bader_charge_of_the_bound_molecule_e": 0.1, "binding_energy_eV": {"r²SCAN+rVV10": -0.92, "rev-vdW-DF2": -0.86, "optB88-vdW": -1.1, "HSE06-D3(BJ)": -0.95, "ωB97M-V": -0.9, "spread": "0.24 eV (26%)"}, "vibrations": "calculated", "desorption": {"log10_prefactor_per_second_at_250_C": 18.3, "log10_rate_constant_per_second": {"r²SCAN+rVV10": [8.5, 10.4, 11.6], "rev-vdW-DF2": [9.1, 10.8, 12.0], "optB88-vdW": [6.3, 8.6, 10.1], "HSE06-D3(BJ)": [8.0, 10.0, 11.3], "ωB97M-V": [8.6, 10.5, 11.7], "spread": [2.8, 2.2, 1.9]}}}, "fastest_reaction_by_r²SCAN+rVV10_at_250_C": {"equation": "O–H* + SiMe₂(NMe₂)₂ → O–SiMe₂(NMe₂)* + HNMe₂", "sort": "exchange of its NMe₂ with the face's O–H", "lengths_at_its_top_Å": {"O–H, parting": 1.72, "H–N, forming": 1.04, "Si–O, forming": 2.26}, "reaction_energy_with_the_by_product_in_the_gas_eV": {"r²SCAN+rVV10": -1.1, "rev-vdW-DF2": -1.01, "optB88-vdW": -1.2, "HSE06-D3(BJ)": -1.18, "ωB97M-V": -1.14, "spread": "0.19 eV (17%)"}, "desorption_barrier_of_the_by_product_eV": {"r²SCAN+rVV10": 0.42, "rev-vdW-DF2": 0.39, "optB88-vdW": 0.57, "HSE06-D3(BJ)": 0.47, "ωB97M-V": 0.46, "spread": "0.18 eV (43%)"}, "vibrations": "calculated", "log10_prefactor_per_second_at_250_C": 11.1}}}, "inhibitor_layers": {"W(110)": {"form": "a layer of SiC₄H₁₂N and C₂H₆N from SiMe₂(NMe₂)₂, held by Si–W and N–W bonds (SiMe₂(NMe₂)₂ → SiC₄H₁₂N* + C₂H₆N*)", "molecules_in_the_cell": 2, "molecules_per_nm2": 1.3, "height_Å": 4.6, "bonds_to_the_face_of_its_largest_fragment": {"Si–W": {"for_each_molecule": 2.0, "mean_Å": 2.73}, "N–W": {"for_each_molecule": 1.0, "mean_Å": 2.28}}, "share_of_the_face_hidden_from_above": 0.83, "widest_opening_from_above_Å": 2.0, "widest_opening_with_one_missing_Å": 6.2, "energy_of_adding_the_first_eV": {"r²SCAN+rVV10": -3.34, "rev-vdW-DF2": -3.0, "optB88-vdW": -2.93, "spread": "0.41 eV (12%)"}, "loss_by_heat": {"equation": "C₄H₁₂NSi* → CH₃* + C₃H₉NSi*", "doubts": ["Only the scission of one of each molecule's Si–C bonds was searched. Its other bonds may part far sooner.", "Some of these results are doubtful; see the notes after them."], "reaction_energy_eV": {"r²SCAN+rVV10": 0.48, "rev-vdW-DF2": 0.46, "optB88-vdW": 0.49, "spread": "0.03 eV (6%)"}, "vibrations": "calculated and estimated", "log10_rate_of_crossing_its_top_per_molecule_per_second": {"r²SCAN+rVV10": [4.2, 5.9, 7.0], "rev-vdW-DF2": [4.4, 6.0, 7.1], "optB88-vdW": [4.0, 5.7, 6.9], "spread": [0.4, 0.3, 0.2]}, "notes_on_the_results": {"doubts": ["By r²SCAN+rVV10 at 250 °C its product mostly falls back, so its rate of crossing is an upper limit on its decomposing by this path.", "In C₄H₁₂NSi* → CH₃* + C₃H₉NSi* nothing was followed to the gas. Its products lie where the path ended, which may be far above their lowest places. So the molecule may decompose nearly as fast as it crosses that top."]}}, "loss_by_H₂O": {"equation": "C₄H₁₂NSi* + H₂O → C₄H₁₃NOSi + H*", "doubts": ["Some of these results are doubtful; see the notes after them."], "reaction_energy_with_the_by_product_in_the_gas_eV": {"r²SCAN+rVV10": 0.48, "rev-vdW-DF2": 0.45, "optB88-vdW": 0.45, "spread": "0.03 eV (6%)"}, "vibrations": "calculated", "log10_rate_per_molecule_per_second": {"r²SCAN+rVV10": [-5.7, -0.9, 2.3], "rev-vdW-DF2": [-2.1, 1.9, 2.4], "optB88-vdW": [-2.4, 1.7, 2.1], "spread": [3.6, 2.8, 0.3]}, "notes_on_the_results": {"doubts": ["Its path passes through a minimum at -1.71 eV in r²SCAN+rVV10, and its rate includes the wait there, with another state's vibrations standing in for that minimum's.", "The layer is crowded, in that its weakest molecule gains 0.4 eV less than a lone one in r²SCAN+rVV10. Any one molecule's loss can relieve that, so a fast loss may only thin the layer."]}}}, "SiOCH": {"form": "a layer of SiC₄H₁₂N from SiMe₂(NMe₂)₂, held by Si–O bonds, in place of some of the face's H (SiMe₂(NMe₂)₂ + H* → SiC₄H₁₂N* + C₂H₇N)", "doubts": ["Some of these results are doubtful; see the notes after them."], "molecules_in_the_cell": 1, "molecules_per_nm2": 0.7, "height_Å": 3.2, "bonds_to_the_face": {"Si–O": {"for_each_molecule": 1.0, "mean_Å": 1.64}}, "share_of_the_face_hidden_from_above": 0.26, "widest_opening_from_above_Å": 9.1, "face's_protons_left_in_the_cell": {"O–H": 1}, "energy_of_adding_the_first_eV": {"r²SCAN+rVV10": -1.12, "rev-vdW-DF2": -1.04, "optB88-vdW": -1.25, "HSE06-D3(BJ)": -1.21, "ωB97M-V": -1.17, "spread": "0.21 eV (19%)"}, "loss_by_H₂O": {"equation": "C₄H₁₂NSi* + H₂O → C₄H₁₃NOSi + H*", "reaction_energy_with_the_by_product_in_the_gas_eV": {"r²SCAN+rVV10": 0.6, "rev-vdW-DF2": 0.58, "optB88-vdW": 0.79, "HSE06-D3(BJ)": 0.75, "ωB97M-V": 0.69, "spread": "0.21 eV (35%)"}, "vibrations": "calculated", "log10_rate_per_molecule_per_second": {"r²SCAN+rVV10": [-14.9, -11.9, -9.8], "rev-vdW-DF2": [-14.4, -11.5, -9.6], "optB88-vdW": [-14.5, -11.6, -9.6], "HSE06-D3(BJ)": [-16.4, -13.1, -10.9], "ωB97M-V": [-15.6, -12.5, -10.4], "spread": [2.0, 1.6, 1.3]}}, "notes_on_the_results": {"doubts": ["The layer that we call full hides 26% of the face, not counting the face's own groups, and has an opening 9.1 Å wide. One more molecule can be added, and only our criterion on its energy stops the layer there."]}}}, "precursor_on_a_full_layer": {"W(110)": {"note": "These take the layer as given, though r²SCAN+rVV10 doesn't show it to stay at 150 or 250 or 350 °C.", "cell": "1.48 nm², with 138 atoms in the slab and its layer, 2×2 k-points and a cutoff of 510 eV", "whole_molecule": {"held_by": "no bond or hydrogen bond, going by distances", "shortest_distances_Å": {"its C to an inhibitor's H": 2.64}, "height_of_its_Hf_above_the_undisturbed_layer's_highest_heavy_atom_Å": 3.3, "bader_charge_of_the_bound_molecule_e": 0.0, "binding_energy_eV": {"r²SCAN+rVV10": -0.78, "rev-vdW-DF2": -0.64, "optB88-vdW": -0.93, "spread": "0.29 eV (37%)"}, "vibrations": "estimated", "desorption": {"log10_prefactor_per_second_at_250_C": 19.1, "log10_rate_constant_per_second": {"r²SCAN+rVV10": [11.2, 12.7, "at once"], "rev-vdW-DF2": [12.8, "at once", "at once"], "optB88-vdW": [9.4, 11.3, 12.5], "spread": [3.4, null, null]}}}, "fastest_reaction_by_r²SCAN+rVV10_at_250_C": {"equation": "Hf(NMe₂)₄ → C₈H₂₃HfN₄* + H*, by C–H scission", "doubts": ["Some of these results are doubtful; see the notes after them."], "sort": "scission of one of its C–H bonds", "lengths_at_its_top_Å": {"C–H, parting": 1.58}, "reaction_energy_eV": {"r²SCAN+rVV10": 0.21, "rev-vdW-DF2": 0.55, "optB88-vdW": 0.35, "spread": "0.34 eV (162%)"}, "vibrations": "estimated", "log10_prefactor_per_second_at_250_C": 10.9, "notes_on_the_results": {"doubts": ["By r²SCAN+rVV10 at 250 °C its H could return within a second, so its rate holds only if that H is carried off.", "Its saddle wasn't followed down to the reactants and the products.", "The search moved inhibitors by up to 2.2 Å across the face, and the energies include that. No barrier to those moves was calculated, so the layer may block more than this shows."]}}, "other_reactions": [{"equation": "Hf(NMe₂)₄ → Hf(NMe₂)₃* + NMe₂*", "doubts": ["Some of these results are doubtful; see the notes after them."], "r²SCAN+rVV10": {"reaction_energy_eV": 0.93}, "notes_on_the_results": {"doubts": ["At 250 °C its product mostly falls back.", "Its saddle wasn't followed down to the reactants and the products.", "The search moved inhibitors by up to 2.6 Å across the face, and the energies include that. No barrier to those moves was calculated, so the layer may block more than this shows."]}}]}, "SiOCH": {"cell": "1.45 nm², with 126 atoms in the slab and its layer, 1×1 k-points and a cutoff of 540 eV", "whole_molecule": {"held_by": "no bond or hydrogen bond, going by distances", "shortest_distances_Å": {"its H to the face's O": 2.29}, "height_of_its_Hf_above_the_undisturbed_layer's_highest_heavy_atom_Å": -0.3, "bader_charge_of_the_bound_molecule_e": 0.03, "binding_energy_eV": {"r²SCAN+rVV10": -0.82, "rev-vdW-DF2": -0.72, "optB88-vdW": -1.13, "HSE06-D3(BJ)": -0.94, "ωB97M-V": -0.93, "spread": "0.41 eV (50%)"}, "vibrations": "estimated", "desorption": {"log10_prefactor_per_second_at_250_C": 19.1, "log10_rate_constant_per_second": {"r²SCAN+rVV10": [10.7, 12.3, "at once"], "rev-vdW-DF2": [11.8, "at once", "at once"], "optB88-vdW": [6.9, 9.3, 10.8], "HSE06-D3(BJ)": [9.2, 11.2, 12.4], "ωB97M-V": [9.4, 11.3, 12.5], "spread": [4.9, null, null]}}}, "other_reactions": [{"equation": "O–[C₄H₁₂NSi]* + Hf(NMe₂)₄ → O–Hf(NMe₂)₃* + [C₄H₁₂NSi]NMe₂, where the inhibitor's group is in square brackets", "r²SCAN+rVV10": {"reaction_energy_with_the_by_product_in_the_gas_eV": -0.47}}]}}, "precursor_on_a_layer_with_one_molecule_missing": {"W(110)": {"note": "These take the layer as given, though r²SCAN+rVV10 doesn't show it to stay at 150 or 250 or 350 °C.", "cell": "1.48 nm², with 111 atoms in the slab and its layer, 2×2 k-points and a cutoff of 510 eV", "not_searched": ["No further reaction was searched, since in the learned potential the precursor reacts freely with the face itself."], "whole_molecule": {"held_by": "bonding of its N to the face's W and bonding of its Hf to the face's W", "shortest_distances_Å": {"its Hf to the face's W": 3.2, "its N to the face's W": 2.24}, "height_of_its_Hf_above_the_undisturbed_layer's_highest_heavy_atom_Å": -0.7, "bader_charge_of_the_bound_molecule_e": -0.26, "binding_energy_eV": {"rev-vdW-DF2": -1.96, "optB88-vdW": -2.12}, "vibrations": "estimated", "desorption": {"log10_prefactor_per_second_at_250_C": 24.5, "log10_rate_constant_per_second": {"r²SCAN+rVV10": [-4.1, 1.4, 5.1], "rev-vdW-DF2": [1.6, 6.0, 9.0], "optB88-vdW": [-0.3, 4.5, 7.7], "spread": [5.7, 4.6, 3.9]}}}, "fastest_reaction_by_r²SCAN+rVV10_at_250_C": {"equation": "Hf(NMe₂)₄ → C₈H₂₃HfN₄* + H*, by C–H scission", "sort": "scission of one of its C–H bonds", "lengths_at_its_top_Å": {"C–H, parting": 1.48}, "reaction_energy_eV": {"r²SCAN+rVV10": -2.94, "rev-vdW-DF2": -2.41, "optB88-vdW": -2.52, "spread": "0.53 eV (18%)"}, "vibrations": "estimated", "log10_prefactor_per_second_at_250_C": 13.1}}, "SiOCH": "The cell holds one molecule, so this is the clean surface."}, "comparison": {"about": "These are calculated steps on ideal slabs, and no forecast of whether or where a film grows, even where the methods agree. A rule that we built on such steps called 22 of 50 published cases of selective deposition rightly (44%), where always saying “no selectivity” gets 25. What follows comes from the same states as the rates above. The precursor's uptake is how often an empty site gains it for at least a second. Where the bound molecule stays that long, every collision is assumed to count, less any that a calculated saddle before that state turns back. Otherwise it's the collisions times the chance of its likeliest reaction that leaves its central atom there. It has a range where a product can fall back or carry that atom off, or where the whole molecule, if it ignored its neighbours, would fill most sites but leaves within a second, as the further step that uses that state up takes a second or no time. Where r²SCAN+rVV10 has a by-product leave within that second, its calculated exit is the further step, and gives no range. By our own criterion the inhibitor stays where a lone molecule takes the layer's form within 100 s at 100 Pa, and then can't return to the gas within a second. A form that loses an H to a metal, or an acidic one to a bare metallic nitride's N or a metal's adsorbed O (whose hop to the metal is assumed), stays instead unless it's over 0.2 eV uphill in free energy, with that H adsorbed or gone as H₂ at 0.1 Pa, and always where we lack the H's energy. The layer is then taken to be complete, unless heat removes one of its molecules, or takes one over the top of a scission on a metal (other than a β hydrogen's), within a second, which may only thin it, and the precursor then has no rate. Nor has it where a form that wouldn't last crosses such a top, or loses one of two fragments other than H, sooner than it returns to the gas. Otherwise, where no form stays the surface is taken to be clean, though a few molecules may still break there, and where only another form does, whose layer wasn't calculated, the precursor has no rate. A layer is full by our own cut-off on what a further molecule gains, and a missing molecule's site is as it was before the inhibitor came. Further bonds, cross-links and reactions of a molecule's leftover ligands are left out, and only a few sorts of loss were searched. A form that has given off a by-product is assumed not to return, though on a hydroxylated oxide it might, by taking a neighbouring OH's proton.", "the_inhibitor's_fate": {"W(110)": {"note": "These leave out a possible way of decomposing, which wasn't searched.", "r²SCAN+rVV10": ["thins or decomposes", "thins or decomposes", "thins or decomposes"], "rev-vdW-DF2": ["thins or decomposes", "thins or decomposes", "thins or decomposes"], "optB88-vdW": ["thins or decomposes", "thins or decomposes", "thins or decomposes"]}, "SiOCH": {"note": "These leave out its decomposition, which has no calculated rate.", "r²SCAN+rVV10": ["stays", "stays", "stays"], "rev-vdW-DF2": ["stays", "stays", "stays"], "optB88-vdW": ["stays", "stays", "stays"], "HSE06-D3(BJ)": ["stays", "stays", "stays"], "ωB97M-V": ["stays", "stays", "stays"]}}, "log10_of_the_precursor's_uptake_on_W(110)_over_that_on_SiOCH": {"without the inhibitor": {"r²SCAN+rVV10": [0.0, 0.0, 0.0], "rev-vdW-DF2": [0.0, 0.0, 0.0], "optB88-vdW": [0.0, 0.0, 0.0], "spread": [0.0, 0.0, 0.0]}}, "at_250_C": {"the inhibitor": "By r²SCAN+rVV10, on W(110) the inhibitor thins or decomposes, and on SiOCH it stays. On W(110) heat breaks up a better-held molecule of the layer in very roughly 10^-6 s (C₄H₁₂NSi* → CH₃* + C₃H₉NSi*, +0.5 eV), though its fragments may rejoin. What that leaves can differ from the calculated gap. On W(110) H₂O removes a better-held molecule of the layer in about 10^1 s (C₄H₁₂NSi* + H₂O → C₄H₁₃NOSi + H*, +0.5 eV), which may only thin it, as it's crowded. What that leaves can differ from the calculated gap. On SiOCH one more molecule would still lower the free energy, by about 0.5 eV, so a real layer may be denser, and may block better. On SiOCH the layer that we call full hides only 26% of the face, not counting any groups of the face's own. On SiOCH each of its molecules keeps a reactive group on its Si, whose further reactions are left out. On SiOCH no rate is given for the layer's loss by heat.", "without the inhibitor": "By r²SCAN+rVV10, on W(110) the precursor binds by 4.0 eV and stays, and is assumed to be taken up at every collision, which is an upper limit, as any barrier on its way in is left out. On SiOCH the precursor is taken up by reacting (O–H* + Hf(NMe₂)₄ → O–Hf(NMe₂)₃* + HNMe₂), at about 10^4 s⁻¹. On SiOCH DFT didn't search for a barrier on the way to that path's start, so the rate may be too high. Its calculated uptake is within tenfold on the two by all 3 methods. It's over 1 s⁻¹ on both by all 3 methods."}}}